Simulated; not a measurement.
{"material": "amorphous SiO₂/largely crystalline HfO₂ with an oxide layer of Yb", "family": "dipole layers between amorphous silica and largely crystalline hafnia", "design": {"dopant": "Yb", "codopant": null, "share": 50}, "added_cations_1e14_per_cm2": {"Yb": 7.26}, "method": "Learned potentials made this structure. NEP89 quenched the two films, and PET-MAD relaxed them, and then, with every mass set to 25 u, melted the middle of the stack at 5000 K, held it at 3200 K for 4.5 ps, cooled it to 1400 K in 9 ps and then to 100 K, and relaxed it. r²SCAN in VASP at 420 eV (PAW, Γ point, dipole correction) then relaxed it for up to 12 steps, towards 0.12 eV/Å. Atoms tagged 0 stayed where the potentials put them, and those tagged 2 moved as one body. A threshold shift is the vacuum step of a blank, which is the same stack with a layer of HfO₂, less this stack's. The learned potential is poor for open 4f shells, so it melted Lu in place of Yb, and only the DFT relaxation tells the two apart. There Yb is trivalent, with its 4f electrons held in the core, so their levels are left out of the gap. Our DFT code has no PAW file of Eu, Gd or Yb with 4f in the core, so VASP calculated these cells. The undoped ones are our DFT code's.", "check_against_measurements": "This method missed its check: for six elements, differences between mean shifts were 0.32 V off, where 0.25 was allowed and predicting no change gives 0.44. That supports a large change's direction, and not its size. The other quantities are unchecked. No measured shift was compared for Yb.", "limits": "There is no silicon channel, gate metal or fixed charge, and the layer was put at the interface by hand. The potentials have no explicit long-range electrostatics. PET-MAD's energies favour large dipoles more than r²SCAN's do, so it probably exaggerates differences between layers. The slab's free faces can set its gap. The melt's height is fixed by an assumed volume for each oxide, which the added thickness mostly repeats.", "note": "This is one small glass. Its step scatters from glass to glass by 0.6 to 1.2 V, depending on the layer, so only the mean of many is a prediction. A state's shares are of its weight inside VASP's PAW spheres, and another division would give other shares.", "zero_of_the_shifts": "The blank only adds HfO₂ to HfO₂, which should shift nothing, yet its vacuum step lies 0.26 ± 0.05 V from that of the stack with no layer, for an unknown cause. So the zero of these shifts is unsure by about that much, and those from the blank were mostly more negative than the measured ones.", "threshold_shift_of_all_cells_V": {"mean": -0.272, "standard_error": 0.088, "cells": 127, "mean_from_the_stack_with_no_layer": -0.004}, "r2SCAN": {"vacuum_step_hafnia_less_silica_eV": -0.448, "slab_gap_eV": 4.36, "highest_filled_state_shares": {"Si": 0.0, "O": 0.94, "Hf": 0.06, "Yb": 0.0}, "lowest_empty_state_shares": {"Si": 0.09, "O": 0.3, "Hf": 0.2, "Yb": 0.41}, "threshold_shift_V": -1.405, "largest_force_left_eV_per_angstrom": 0.341, "dopants": {"Yb": {"effective_coordination_number": 5.04, "oxygen_bond_angstrom": 2.197, "share_of_its_oxygens_on_Si": 0.5, "share_of_its_oxygens_on_Hf": 0.66}}, "Si_O_Si_bridges": 39, "oxygens_on_one_Si": 18, "O_O_bonds": 0}, "structure_from_the_learned_potentials": {"cell_angstrom": [10.5, 10.5, 29.0], "elements": "Si Si Si O O O O O Si O O O O O O O O O Si O Si O O O Si O O O O O Si O Si O O Si Si O Si Si Si O O O Si O O O Si O O Si O Si Si O O O O O O O O Si O O O Si Si O Si Si Hf O O Hf Hf O Hf O O O O O O Hf O Hf O Hf Hf O O Hf Hf O O O O Hf O O Hf O O O O Hf Hf Hf O Hf O O O O O Hf O O O O O Hf O Hf Hf O Hf O O O Hf O Hf O O O O O Hf O O O O O Yb Yb Yb O O Yb O Yb O Yb O O O O O O Yb Yb", "tags": "10100011001001011011010010101011010110001111011001101101000110010101100012212221222112122222121212221112112111221111212111212122111122222121112111111111111111111111", "positions_angstrom": [[4.429, 5.439, 11.64], [5.356, 6.507, 5.791], [5.514, 1.634, 9.124], [4.18, 5.397, 5.63], [1.628, 4.806, 5.559], [1.114, 8.47, 7.725], [4.878, 2.599, 10.234], [3.57, 1.7, 15.03], [8.049, 5.33, 6.003], [6.78, 2.412, 8.456], [7.92, 9.359, 10.446], [6.089, 2.103, 5.939], [2.906, 4.525, 7.854], [1.131, 1.501, 12.886], [0.042, 10.028, 5.927], [4.473, 3.885, 16.283], [5.98, 1.638, 15.782], [6.75, 5.894, 5.198], [2.945, 5.569, 9.077], [2.314, 9.649, 12.256], [1.043, 8.726, 6.133], [5.575, 8.157, 9.661], [2.514, 9.02, 5.574], [9.442, 9.755, 8.259], [0.486, 1.622, 9.527], [4.476, 9.098, 7.477], [3.447, 6.713, 12.099], [7.927, 3.803, 6.512], [9.499, 9.768, 12.436], [8.487, 1.21, 6.708], [0.274, 4.635, 10.44], [1.774, 0.958, 10.289], [0.017, 8.71, 8.883], [5.418, 9.567, 17.65], [3.513, 2.834, 5.918], [2.154, 0.707, 11.889], [9.69, 2.634, 19.16], [0.571, 7.324, 5.473], [4.574, 1.642, 6.291], [4.758, 7.742, 8.311], [4.71, 2.575, 11.844], [9.65, 0.997, 10.278], [5.876, 0.246, 9.822], [5.971, 2.125, 12.699], [0.358, 5.767, 5.912], [0.637, 3.189, 9.854], [0.284, 9.161, 10.396], [5.62, 6.753, 7.374], [9.351, 6.058, 8.438], [1.537, 5.677, 9.985], [9.367, 5.015, 9.684], [4.083, 9.208, 5.897], [4.176, 5.241, 10.042], [0.387, 5.35, 13.602], [9.804, 0.37, 7.131], [9.649, 7.413, 9.194], [4.896, 7.964, 5.172], [0.142, 5.61, 7.532], [4.504, 1.344, 7.895], [5.779, 9.313, 12.101], [4.01, 3.982, 12.268], [0.369, 1.413, 7.835], [4.37, 0.25, 5.473], [4.55, 2.272, 16.248], [9.456, 5.36, 5.176], [9.597, 5.319, 14.528], [3.315, 7.041, 8.478], [9.328, 10.008, 10.9], [6.278, 9.368, 10.559], [8.207, 6.273, 7.324], [3.06, 4.377, 6.231], [7.349, 2.369, 6.92], [4.602, 5.509, 19.525], [9.883, 5.225, 23.772], [6.386, 8.032, 23.827], [7.532, 9.226, 16.79], [1.136, 9.183, 23.396], [9.885, 10.475, 23.773], [8.134, 3.932, 23.401], [9.799, 2.275, 15.011], [1.135, 7.713, 22.006], [1.133, 5.188, 21.814], [2.883, 5.225, 23.767], [8.579, 5.954, 17.845], [4.381, 6.347, 17.719], [2.885, 1.349, 22.297], [7.936, 0.569, 17.821], [8.137, 9.182, 23.4], [6.382, 2.782, 23.828], [6.384, 1.346, 22.303], [1.134, 3.933, 23.395], [8.132, 2.461, 22.014], [4.135, 1.631, 17.749], [2.885, 6.599, 22.297], [1.513, 2.249, 14.855], [4.643, 10.438, 21.815], [6.636, 7.524, 16.284], [2.886, 8.035, 23.823], [4.64, 5.189, 21.816], [4.635, 3.932, 23.398], [6.18, 4.558, 18.616], [2.846, 6.436, 20.19], [1.5, 9.738, 19.797], [8.135, 7.712, 22.011], [7.816, 8.596, 18.752], [1.085, 0.264, 15.241], [8.134, 5.186, 21.817], [9.684, 7.678, 18.59], [4.571, 8.073, 16.438], [2.276, 2.301, 18.493], [4.637, 7.713, 22.009], [9.882, 1.346, 22.3], [3.386, 9.145, 19.601], [0.657, 3.32, 19.418], [9.916, 6.212, 20.083], [9.578, 2.583, 17.557], [8.134, 10.436, 21.818], [8.208, 10.334, 19.718], [6.384, 5.223, 23.774], [9.734, 1.258, 20.038], [7.657, 3.854, 16.134], [3.074, 4.094, 19.155], [1.133, 10.438, 21.813], [8.076, 1.914, 16.241], [9.888, 8.034, 23.824], [4.639, 0.105, 19.29], [4.638, 9.183, 23.398], [1.132, 2.462, 22.006], [1.333, 5.317, 19.544], [8.019, 0.036, 15.225], [6.383, 0.715, 20.128], [0.965, 5.555, 17.58], [6.386, 6.596, 22.301], [4.635, 2.463, 22.008], [9.884, 6.598, 22.299], [6.385, 10.473, 23.776], [2.886, 10.475, 23.766], [9.915, 9.176, 20.004], [2.883, 2.785, 23.821], [4.622, 6.37, 15.097], [7.82, 5.291, 19.596], [1.125, 8.151, 18.548], [9.885, 2.784, 23.825], [2.604, 7.761, 16.145], [0.181, 4.767, 12.037], [4.855, 9.16, 14.772], [5.182, 0.549, 13.861], [9.827, 0.328, 14.115], [1.177, 9.2, 16.631], [1.523, 4.404, 14.418], [8.479, 3.481, 19.703], [1.639, 7.776, 11.811], [6.3, 6.489, 20.238], [9.703, 4.611, 16.454], [0.907, 6.873, 13.443], [5.089, 7.557, 13.28], [1.811, 2.994, 16.68], [9.565, 8.632, 16.745], [5.845, 5.941, 12.157], [3.654, 1.331, 12.204], [1.412, 0.358, 18.149], [2.917, 1.161, 20.121], [6.164, 5.32, 16.523], [2.815, 5.457, 16.116]]}, "structure_after_r2SCAN": {"cell_angstrom": [10.5, 10.5, 29.0], "elements": "Si Si Si O O O O O Si O O O O O O O O O Si O Si O O O Si O O O O O Si O Si O O Si Si O Si Si Si O O O Si O O O Si O O Si O Si Si O O O O O O O O Si O O O Si Si O Si Si Hf O O Hf Hf O Hf O O O O O O Hf O Hf O Hf Hf O O Hf Hf O O O O Hf O O Hf O O O O Hf Hf Hf O Hf O O O O O Hf O O O O O Hf O Hf Hf O Hf O O O Hf O Hf O O O O O Hf O O O O O Yb Yb Yb O O Yb O Yb O Yb O O O O O O Yb Yb", "tags": "10100011001001011011010010101011010110001111011001101101000110010101100012212221222112122222121212221112112111221111212111212122111122222121112111111111111111111111", "positions_angstrom": [[4.551, 5.546, 11.623], [5.356, 6.507, 5.791], [5.503, 1.659, 9.127], [4.18, 5.397, 5.63], [1.628, 4.806, 5.559], [1.114, 8.47, 7.725], [4.871, 2.673, 10.191], [3.422, 1.811, 14.934], [8.049, 5.33, 6.003], [6.78, 2.412, 8.456], [7.91, 9.364, 10.369], [6.089, 2.103, 5.939], [2.906, 4.525, 7.854], [1.072, 1.685, 12.772], [0.042, 10.028, 5.927], [4.347, 4.008, 16.178], [5.832, 1.758, 15.683], [6.75, 5.894, 5.198], [2.967, 5.566, 9.086], [2.305, 9.809, 12.299], [1.043, 8.726, 6.133], [5.551, 8.183, 9.663], [2.514, 9.02, 5.574], [9.442, 9.755, 8.259], [0.488, 1.637, 9.509], [4.476, 9.098, 7.477], [3.631, 6.843, 12.102], [7.927, 3.803, 6.512], [9.409, 9.795, 12.408], [8.487, 1.21, 6.708], [0.273, 4.641, 10.415], [1.788, 0.98, 10.246], [0.017, 8.71, 8.883], [5.254, 9.683, 17.518], [3.513, 2.834, 5.918], [2.139, 0.843, 11.863], [9.536, 2.738, 18.982], [0.571, 7.324, 5.473], [4.574, 1.642, 6.291], [4.758, 7.742, 8.311], [4.743, 2.67, 11.804], [9.652, 1.004, 10.258], [5.844, 0.282, 9.85], [5.998, 2.142, 12.623], [0.358, 5.767, 5.912], [0.638, 3.202, 9.82], [0.294, 9.18, 10.39], [5.62, 6.753, 7.374], [9.351, 6.058, 8.438], [1.562, 5.66, 9.983], [9.36, 5.01, 9.667], [4.083, 9.208, 5.897], [4.23, 5.308, 10.035], [0.313, 5.476, 13.484], [9.804, 0.37, 7.131], [9.659, 7.412, 9.192], [4.896, 7.964, 5.172], [0.142, 5.61, 7.532], [4.504, 1.344, 7.895], [5.821, 9.354, 12.096], [4.113, 4.098, 12.261], [0.369, 1.413, 7.835], [4.37, 0.25, 5.473], [4.403, 2.394, 16.143], [9.456, 5.36, 5.176], [9.506, 5.556, 14.385], [3.315, 7.041, 8.478], [9.31, 10.009, 10.864], [6.276, 9.392, 10.545], [8.207, 6.273, 7.324], [3.06, 4.377, 6.231], [7.349, 2.369, 6.92], [4.428, 5.605, 19.381], [9.693, 5.325, 23.56], [6.196, 8.132, 23.615], [7.392, 9.374, 16.568], [0.946, 9.283, 23.184], [9.695, 10.575, 23.561], [7.944, 4.033, 23.189], [9.653, 2.548, 14.866], [0.945, 7.813, 21.794], [0.943, 5.289, 21.602], [2.694, 5.326, 23.556], [8.359, 6.066, 17.66], [4.272, 6.492, 17.598], [2.695, 1.45, 22.086], [7.781, 0.686, 17.628], [7.947, 9.282, 23.189], [6.192, 2.883, 23.616], [6.194, 1.446, 22.091], [0.944, 4.033, 23.184], [7.942, 2.562, 21.802], [3.966, 1.744, 17.626], [2.696, 6.7, 22.086], [1.392, 2.395, 14.766], [4.453, 10.539, 21.603], [6.497, 7.683, 16.005], [2.696, 8.136, 23.611], [4.45, 5.29, 21.604], [4.445, 4.033, 23.186], [5.998, 4.64, 18.493], [2.66, 6.54, 19.998], [1.279, 9.85, 19.59], [7.945, 7.812, 21.8], [7.633, 8.722, 18.521], [0.822, 0.47, 15.112], [7.944, 5.286, 21.606], [9.481, 7.795, 18.389], [4.408, 8.202, 16.352], [2.116, 2.418, 18.354], [4.447, 7.814, 21.798], [9.692, 1.447, 22.089], [3.163, 9.273, 19.406], [0.496, 3.423, 19.259], [9.726, 6.334, 19.886], [9.439, 2.686, 17.381], [7.944, 10.537, 21.606], [8.015, 10.442, 19.516], [6.194, 5.323, 23.563], [9.549, 1.358, 19.85], [7.51, 3.982, 16.0], [2.895, 4.225, 18.96], [0.943, 10.539, 21.602], [7.925, 2.062, 16.097], [9.698, 8.135, 23.612], [4.448, 0.204, 19.145], [4.448, 9.283, 23.187], [0.942, 2.562, 21.795], [1.145, 5.421, 19.375], [7.864, 0.237, 15.015], [6.204, 0.828, 19.934], [0.768, 5.675, 17.432], [6.196, 6.697, 22.09], [4.445, 2.564, 21.796], [9.694, 6.698, 22.088], [6.195, 10.573, 23.565], [2.696, 10.576, 23.554], [9.714, 9.288, 19.796], [2.693, 2.886, 23.61], [4.471, 6.458, 15.023], [7.65, 5.392, 19.42], [0.909, 8.297, 18.328], [9.695, 2.885, 23.613], [2.462, 7.911, 16.034], [0.127, 4.742, 12.002], [4.747, 9.257, 14.677], [5.105, 0.627, 13.806], [9.66, 0.636, 13.88], [0.973, 9.336, 16.427], [1.406, 4.552, 14.367], [8.331, 3.601, 19.505], [1.841, 7.909, 11.754], [6.122, 6.604, 20.043], [9.555, 4.717, 16.26], [0.899, 6.952, 13.227], [5.358, 7.582, 13.363], [1.692, 3.163, 16.558], [9.367, 8.751, 16.542], [6.001, 5.998, 12.09], [3.631, 1.479, 12.159], [1.226, 0.499, 17.961], [2.738, 1.281, 19.948], [6.043, 5.452, 16.421], [2.689, 5.564, 16.051]]}, "run_times": ["melt and quench of 2 cells with the learned potential PET-MAD, 64 runs (164 atoms): 2,050 to 5,884 s each on 4 vCPUs (AMD EPYC, Intel Xeon).", "r²SCAN relaxation in VASP, 128 runs (164 atoms): 921 to 14,231 s each on 16 vCPUs (AMD EPYC, Intel Xeon).", "HSE06 single point in VASP, 4 runs (164 atoms): 1,206 to 1,840 s each on 16 vCPUs (AMD EPYC)."]}